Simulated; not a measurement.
{"formula": "Ba4NS", "space_group": "C2/m", "property": "Bader charges", "method": {"name": "r²SCAN+rVV10, with Bader's analysis of the density", "program": "our DFT code", "known_error": "In our tests on over 100 crystals, our DFT code's and VASP's mean charges of an element differed by 0.01 e in the median, and by about 0.3 e at most, in perchlorates, where our DFT code's match a calculation with all the electrons."}, "notes": ["A Bader charge is not an oxidation state: in a salt it's usually smaller, and in an alloy it also counts how the atoms share the space.", "Our own script averages the atoms' charges, and gives any maximum of the density on a bond between two like atoms of a non-metal or metalloid to those atoms."], "caution": "Some of these results are doubtful; see the notes after them.", "values": {"mean_charges_e": null}, "structure": {"cell": {"a": 15.407, "b": 4.163, "c": 7.499, "beta": 101.66}, "sites": [["Ba", "4i", 0.1101, 0, 0.7556], ["Ba", "4i", 0.3966, 0, 0.8117], ["N", "2a", 0, 0, 0], ["S", "2d", 0, 0.5, 0.5]], "relaxed_in": "r²SCAN+rVV10", "starting_structure": "a calculated one from the Alexandria database"}, "ground_state": {"method": "r²SCAN+rVV10", "program": "our DFT code", "energy_above_hull_meV_per_atom": 93, "magnetic_order": "ferromagnetic", "kind_of_order_is_decided_in_this_method": false}, "notes_on_the_results": {"notes": ["A run for this analysis departs from the ground state's: a moment differs by 0.55 μB. So one of the two isn't converged, or they are in different states. For that reason its figures, which follow, don't count as the crystal's values.", "Bader charges, in e, as each element's mean: N −1.86 and S −1.51.", "The density has maxima away from the nuclei, whose 0.69 electrons per formula unit belong to no atom.", "Some are so faint that a small change of the density could remove them. Ba has +1.02 e with them and about +0.84 without, so its charge is not settled.", "The atoms' regions have mean volumes, in Å³, of: Ba 39.3, N 21.4 and S 35.2. They leave out 9% of the cell, where the density is under 0.001 electrons per bohr³ or belongs to no atom.", "The remaining notes are on the crystal's structure and ground state.", "The magnetic order is undecided, since no order with opposed spins was tried. DFT often gives a metal weak moments that the real one lacks, so this one's may not be real."]}, "run_times": {"this_property": ["Our DFT code, r²SCAN+rVV10 single point with Bader charges (6 atoms, 432 k-points, spin-polarised): 41 s on 16 vCPUs (AMD EPYC)."]}}